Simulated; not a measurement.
{"step": "TaNI4* → TaI4* + N*", "face": "ε-TaN(10-11)", "about": "Part of a network of reactions for the thermal atomic layer deposition of TaN on itself. The slab was cut from the crystal at rev-vdW-DF2's lattice (a = 5.210, c = 2.913 Å), and is 9.2 Å thick, with its lowest 58% of atoms held and N outermost. In rev-vdW-DF2 it had the lowest surface energy of 12 endings with the film's own formula, of 4 low-index faces that aren't polar, each in its smallest cell. In rev-vdW-DF2's tests of this slab with Cl, CO and an adatom, a finer k-mesh than the energies' moved an energy of adsorption by up to 0.02 eV (0.7%), a wider cell (where the site was the same) by 0.006 eV (0.3%), and more held layers by 0.03 eV (1.1%), where the percentages are of those energies' mean size. Vibrations are taken on a rigid slab, so by the reduced mass the stretch of a bond to one of its N, other than H's, can be a quarter or more too low. The film is taken to be this form of the crystal, though it may grow in another, or be amorphous.", "method": "Plane-wave PAW DFT in our DFT code. rev-vdW-DF2 made the structures and vibrations, from starts that learned potentials proposed, and r²SCAN+rVV10, optB88-vdW and RPBE are single points on those structures. optB88-vdW is close kin to rev-vdW-DF2, so their agreement shows little, and RPBE has no dispersion, so it binds large fragments too weakly. A star marks what is adsorbed. Each fragment is alone in its cell on a clean face, where a film that grows is crowded and rough. Energies are electronic, with no zero-point energy unless they say so. The slab is Ta48N48, with its lowest 56 atoms held, in a cell of 1.12 nm² by 27.5 Å, with a dipole correction. Its k-mesh is 2×2 shifted for structures and 3×3 shifted for energies, which are extrapolated from a Gaussian smearing of 0.2 eV. Each energy had a search for lower electronic states. rev-vdW-DF2's also tested for a magnet, and the other methods have spin only where it found one. Reactants and products are each at their lowest found, and apart, from runs that aren't among those timed here.", "search": "The learned potential PET-MAD began 36 scans and 80 guesses with the bonds half made, and refined the lowest.", "known_errors": ["Against 9 binding energies of H, O and small molecules on Ru, Rh and Ir, derived from measurements, the mean absolute error was 0.33 eV (29% of the mean size) in rev-vdW-DF2, 0.49 (43%) in r²SCAN+rVV10, 0.33 (29%) in optB88-vdW and 0.29 (25%) in RPBE. In rev-vdW-DF2, all of them were too strong. RPBE's error is mostly that of NH₃ and two alkanes, which it binds too weakly or not at all. In rev-vdW-DF2, 7 differences between them of over 0.2 eV (0.61 on average) were 25% off, and 100% had the right sign. So rev-vdW-DF2 missed our pass mark (0.2 eV and 25%, with differences under 50% off and 85% right in sign). Trends between faces are barely tested. No measured case had a halogen, a precursor or a large ligand, or was on Mo or a compound.", "In all 26 whole reactions that were checked against tabulated enthalpies (of metal halides, carbonyls and RuO₄), all four methods put the way from the gaseous precursor to the film too far uphill, by a mean 1.6 to 1.9 eV a molecule (47% to 57% of the mean size). Their spread doesn't show this error, and how it's shared among the steps is unknown.", "A random 162 steps were searched again on PET-MAD alone, about three times as hard and from another seed. In rev-vdW-DF2 its top was over 0.1 eV lower (about 14% of a typical barrier) in 24, and that much higher in 11. Only 10 of the lower ones were converged saddles that lead to the products, and those were at most 0.5 eV lower.", "As a test of the program alone, VASP made r²SCAN+rVV10 single points on the same structures for 1099 steps of smaller fragments without spin. Its barriers differed from our DFT code's by a mean 0.004 eV (0.6% of their mean size), and by at most 0.03."], "outcome": "Its barrier is unknown, which doesn't show that the step is slow. The search with the potential found no path from these reactants to these products.", "reaction_energy_eV": {"rev-vdW-DF2": 0.7, "r²SCAN+rVV10": 0.73, "optB88-vdW": 0.69, "RPBE": 0.62, "range": "0.11 eV, 16% of their mean size (0.04 eV without RPBE)", "signs": "agree"}, "run_times": ["a search for a fragment's poses with the learned potential PET-MAD (102 atoms): 895 s on 16 vCPUs (AMD EPYC).", "a search for a step's saddles with the learned potential PET-MAD (102 atoms): 3,029 s on 16 vCPUs (AMD EPYC)."]}